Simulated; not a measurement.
{"material": "amorphous Zr₆₅Ta₃₅ oxide", "nominal_atomic_percent": {"O": 68.5, "Ta": 11.02, "Zr": 20.47}, "how_its_cells_were_made": "The learned potential PET-MAD-S 1.6 cooled 6 melts of about 100 atoms (starting temperature 4200 to 4500 K) at 93 to 98 K/ps, with its pressure corrected to DFT's, to 45% of their starting temperature, and then to 300 K in a few ps. VASP, in r²SCAN+rVV10 without spin, then relaxed each glass's atoms and volume at 0 K. Springs kept the hot anions from pairing. So fast a quench leaves more disorder than a real glass has, and the composition may really crystallise or unmix.", "cell": "Number 2 of 6. One cell's values scatter about the glass's.", "atoms_in_the_cell": {"O": 67, "Ta": 10, "Zr": 21}, "structure": {"method": "A learned potential's quench, last relaxed in r²SCAN+rVV10 by our DFT code.", "cubic_cell_side_angstrom": 10.692, "positions_angstrom": {"O": [[1.28, 1.3, 6.6], [0.67, 6.79, 7.53], [2.27, 3.23, 4.71], [10.39, 1.56, 9.27], [0.81, 6.78, 3.18], [10.16, 3.36, 6.9], [7.8, 3.02, 4.74], [6.41, 8.06, 6.68], [10.05, 8.27, 5.02], [10.17, 9.28, 7.63], [9.82, 5.11, 2.42], [6.19, 0.82, 5.52], [1.0, 8.61, 10.01], [6.0, 6.55, 8.68], [8.09, 2.07, 0.49], [2.84, 7.38, 8.56], [7.84, 1.74, 7.18], [2.44, 10.07, 8.66], [2.2, 9.09, 6.46], [7.67, 9.7, 8.16], [4.51, 8.98, 9.89], [1.54, 9.54, 1.61], [3.08, 7.89, 0.88], [1.88, 0.84, 0.11], [5.2, 1.94, 7.65], [6.22, 0.72, 9.89], [10.49, 2.84, 4.32], [10.17, 5.42, 5.19], [9.72, 7.06, 0.16], [6.45, 3.89, 1.65], [9.21, 10.11, 10.59], [0.08, 3.0, 0.7], [2.57, 4.29, 7.5], [7.78, 9.46, 4.63], [3.21, 0.48, 4.87], [4.96, 10.07, 7.52], [5.32, 6.3, 1.29], [7.38, 6.66, 3.09], [3.04, 8.25, 3.88], [1.99, 3.87, 2.31], [3.98, 5.14, 9.61], [2.29, 1.44, 2.73], [9.66, 8.33, 2.39], [8.0, 5.06, 10.33], [5.14, 4.34, 7.31], [0.02, 4.66, 8.94], [1.0, 9.99, 4.01], [4.59, 2.9, 5.1], [3.95, 2.71, 1.25], [8.15, 6.68, 5.69], [4.45, 6.61, 6.48], [2.23, 3.47, 9.87], [2.08, 5.84, 5.13], [7.69, 4.62, 7.18], [10.25, 0.77, 2.15], [7.69, 0.37, 2.64], [5.99, 5.08, 5.11], [5.25, 9.32, 3.07], [4.09, 4.69, 3.43], [8.68, 7.15, 8.08], [2.93, 1.84, 8.33], [1.2, 5.85, 0.32], [5.29, 1.51, 2.95], [6.89, 8.19, 0.17], [5.58, 3.25, 9.94], [9.73, 0.57, 5.17], [4.02, 10.36, 1.19]], "Ta": [[1.14, 8.61, 8.07], [3.7, 2.79, 3.32], [2.68, 9.69, 10.61], [1.97, 2.56, 0.88], [6.49, 6.13, 6.71], [6.5, 0.49, 8.1], [9.68, 1.17, 0.37], [9.17, 2.28, 5.7], [6.39, 10.62, 3.88], [4.07, 3.39, 8.67]], "Zr": [[8.49, 8.6, 6.48], [9.63, 5.47, 7.18], [8.53, 8.36, 9.85], [3.01, 10.01, 3.04], [6.04, 5.26, 10.37], [0.86, 4.64, 3.83], [1.48, 7.81, 4.91], [3.71, 4.84, 5.68], [4.7, 8.05, 8.05], [9.85, 4.96, 0.35], [0.77, 7.65, 1.28], [6.06, 2.01, 0.94], [9.22, 6.71, 3.74], [1.99, 5.65, 9.17], [3.2, 0.36, 6.93], [6.02, 5.29, 2.95], [9.53, 10.01, 3.4], [6.29, 2.97, 6.14], [1.14, 1.27, 4.58], [0.92, 2.64, 8.24], [5.11, 8.38, 1.09]]}}, "density": {"method": "The volume that VASP's r²SCAN+rVV10 gave after the learned potential's quench.", "known_error": "It was 4% from the measured density (root mean square) in 45 oxide glasses and dense films.", "g_per_cm3": 6.52}, "thermal_conductivity": {"method": "Calculated by the harmonic theory of Allen and Feldman, in r²SCAN+rVV10 without spin, by our plane-wave PAW DFT code. That relaxed the cell's atoms again at its volume, to 0.003 eV/Å, and found its force constants by perturbation theory, at 500 eV and Γ. They were interpolated to 4×4×4 wavevectors, with the long-ranged forces of the Born charges. A mode's diffusivity sums its couplings to the others by the heat flux, and we gave that sum's delta function a Gaussian's standard deviation of 1.2 meV, which is four spacings of the lower half of the modes. The modes have Bose–Einstein statistics, and the structure is frozen at every temperature. Anharmonicity, the long free paths of sound waves, any electrons' heat and a film's interfaces are left out.", "known_error": "It usually reads low, and it failed its check on films. For about 55 bulk oxide glasses at room temperature, it gave a median 0.8 of the measured value, and 0.65 to 1.1 for eight in ten. About a quarter of those were measured as diffusivities, which we multiplied by our own heat capacities. For 19 oxide and nitride films the median was 0.8 too, but that range was 0.5 to 1.6, and it predicted the changes between one laboratory's films no better than assuming none. In–Zn and In–Ga–Zn oxides read 0.45 to 0.75, and no oxide of Hf or Zr could be checked. Other temperatures are nearly unchecked, and the cold values can be much lower still, as Si₃N₄'s was at 100 K.", "at_300_k_w_per_m_k": 0.935, "along_x_y_and_z_at_300_k_w_per_m_k": [1.01, 0.916, 0.874], "by_temperature_w_per_m_k": {"100 K": 0.44, "150 K": 0.625, "200 K": 0.763, "250 K": 0.863, "300 K": 0.935, "400 K": 1.03, "500 K": 1.08, "600 K": 1.11}}, "dielectric_response": {"method": "Perturbation theory in r²SCAN+rVV10 by our DFT code, on a shifted 2×2×2 mesh, with the ions' part from the harmonic modes at Γ. One soft mode can dominate that part in a cell.", "known_error": "These weren't themselves checked against measurements. In 356 oxide cells both constants were a median 2% above those of a method in VASP, whose static constant erred by about 25% against measured oxides. That one was 1.6 to 1.8 times too high for five of nine films with much La or Zr, and only 0.4 to 0.6 of the four highest measured constants, those of Nb₂O₅, SrTa₂O₆, LaLuO₃ and a bismuth borate.", "electronic_dielectric_constant": 4.74, "static_dielectric_constant": 24.3, "mean_born_charges_e": {"O": -2.55, "Ta": 5.89, "Zr": 5.34}}, "run_times": ["r²SCAN+rVV10 relaxation, perturbation theory with a field and Allen–Feldman sums in our DFT code (98 atoms): 501 s on 16 vCPUs (AMD EPYC)."]}